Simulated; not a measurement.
{"step": "Ir(CH2CHCH)* → Ir* + CH2CHCH*", "face": "Ir(100)", "about": "Part of a network of reactions for the thermal atomic layer deposition of Ir on itself. The slab was cut from the crystal at rev-vdW-DF2's lattice (a = 3.859 Å), and is 7.7 Å thick, with its lowest 60% of atoms held. In rev-vdW-DF2 its surface energy is 22% above that of the lowest face that was tried, (111). In rev-vdW-DF2's tests of this slab with Cl, CO and an adatom, a finer k-mesh than the energies' moved an energy of adsorption by up to 0.009 eV (0.5%), a wider cell (where the site was the same) by 0.02 eV (0.9%), and more held layers by 0.06 eV (3.3%), where the percentages are of those energies' mean size. This face is as it was cut. A real clean Ir(100) takes on a denser, nearly hexagonal top layer, which many adsorbates undo, and which wasn't calculated.", "method": "Plane-wave PAW DFT in our DFT code. rev-vdW-DF2 made the structures and vibrations, from starts that learned potentials proposed, and r²SCAN+rVV10, optB88-vdW and RPBE are single points on those structures. optB88-vdW is close kin to rev-vdW-DF2, so their agreement shows little, and RPBE has no dispersion, so it binds large fragments too weakly. A star marks what is adsorbed. Each fragment is alone in its cell on a clean face, where a film that grows is crowded and rough. Energies are electronic, with no zero-point energy unless they say so. The slab is Ir80, with its lowest 48 atoms held, in a cell of 1.19 nm² by 25 Å, with a dipole correction. Its k-mesh is 2×2 shifted for structures and 3×3 shifted for energies, which are extrapolated from a Gaussian smearing of 0.2 eV. Each energy had a search for lower electronic states. rev-vdW-DF2's also tested for a magnet, and the other methods have spin only where it found one. Wavenumbers are with the slab held still, so by the reduced mass the stretch of a bond to one of its atoms is too low, by up to about half where that atom is much the lighter. Reactants and products are each at their lowest found, and apart, from runs that aren't among those timed here. Atoms count as bonded within 1.22 times the sum of their covalent radii plus 0.1 Å, and hollows of different stacking aren't told apart.", "search": "The learned potential PET-MAD began 32 scans, and refined the lowest, which it also tried at 24 other places. Another learned potential climbed from 32 copies of the lowest tops. DFT tried 2 of the lowest paths, and a lower one may exist. Moves between sites and conformers are taken to be faster than the step. One calculator jumped between all these structures, which is the likely cause of any warning on its trajectory's energy.", "known_errors": ["Against 15 barriers of small molecules on Ru, Rh, Ir and NiAl, derived from measurements (three are those of functionals that match molecular beams, one of them RPBE), the mean absolute error was 0.41 eV (46% of the mean size) in rev-vdW-DF2, 0.50 (55%) in r²SCAN+rVV10, 0.35 (39%) in optB88-vdW and 0.16 (18%) in RPBE. On average rev-vdW-DF2 put the 7 from the gas 0.56 eV (77%) too low, the 5 splittings on the surface 0.29 eV (31%) too low and the 3 recombinations 0.28 eV (22%) too high. In rev-vdW-DF2, 29 differences between them of over 0.2 eV (0.87 on average) were 58% off, and 86% had the right sign. So rev-vdW-DF2 missed our pass mark (0.2 eV and 25%, with differences under 50% off and 85% right in sign). RPBE met it. Trends between faces are barely tested. No measured case had a halogen, a precursor or a large ligand, or was on Mo or a silicide.", "In all 26 whole reactions that were checked against tabulated enthalpies (of metal halides, carbonyls and RuO₄), all four methods put the way from the gaseous precursor to the film too far uphill, by a mean 1.6 to 1.9 eV a molecule (47% to 57% of the mean size). Their spread doesn't show this error, and how it's shared among the steps is unknown.", "A random 162 steps were searched again on PET-MAD alone, about three times as hard and from another seed. In rev-vdW-DF2 its top was over 0.1 eV lower (about 14% of a typical barrier) in 24, and that much higher in 11. Only 10 of the lower ones were converged saddles that lead to the products, and those were at most 0.5 eV lower.", "As a test of the program alone, VASP made r²SCAN+rVV10 single points on the same structures for 1099 steps of smaller fragments without spin. Its barriers differed from our DFT code's by a mean 0.004 eV (0.6% of their mean size), and by at most 0.03."], "outcome": "The top is a saddle that was converged on DFT's forces, with a negative curvature along its mode. DFT relaxations from its two sides gave the structures before and after it. Those could stop at 0.05 eV/Å, so either may be a shelf and no true minimum.", "top_above_the_reactants_eV": {"rev-vdW-DF2": 0.55, "r²SCAN+rVV10": 0.61, "optB88-vdW": 0.52, "RPBE": 0.69, "range": "0.17 eV, 29% of their mean size (0.09 eV without RPBE)"}, "reaction_energy_eV": {"rev-vdW-DF2": -0.09, "r²SCAN+rVV10": -0.15, "optB88-vdW": -0.07, "RPBE": 0.08, "range": "0.23 eV, of values near zero (0.08 eV without RPBE)", "signs": "differ, but only by RPBE's"}, "rates": {"about": "By transition-state theory, at kT/h over the highest in free energy of the top and the two sides, with no tunnelling, diffusion or count of equivalent paths. Where two fragments meet, a constant is per site, and is to be multiplied by both coverages. The adsorbate's atoms vibrate harmonically on a rigid slab, with imaginary modes and those under 50 cm⁻¹ raised to that, which understates the entropy of what is loosely bound.", "°C": [200, 300, 400], "forward": {"rev-vdW-DF2_zero_point_change_to_the_top_eV": -0.03, "rev-vdW-DF2_prefactor_over_the_top_at_300_°C_per_s": "7.7e+12", "log10_rate_constant_per_s": {"rev-vdW-DF2": [7.3, 8.3, 9.0], "r²SCAN+rVV10": [6.7, 7.8, 8.6], "optB88-vdW": [7.6, 8.5, 9.2], "RPBE": [5.8, 7.1, 7.9], "range": [1.8, 1.4, 1.3], "range_without_RPBE": [0.9, 0.7, 0.6]}}, "backward": {"rev-vdW-DF2_zero_point_change_to_the_top_eV": 0.02, "rev-vdW-DF2_prefactor_over_the_top_at_300_°C_per_s": "7.9e+12", "log10_rate_constant_per_s": {"rev-vdW-DF2": [5.8, 7.1, 8.0], "r²SCAN+rVV10": [4.6, 6.0, 7.1], "optB88-vdW": [6.4, 7.6, 8.4], "RPBE": [6.2, 7.4, 8.3], "range": [1.8, 1.6, 1.3], "range_without_RPBE": [1.8, 1.6, 1.3]}}}, "in_rev-vdW-DF2": {"apart": {"Ir(CH2CHCH)*": "Ir to 4 Ir; C to 2 Ir", "Ir*": "Ir to 4 Ir", "CH2CHCH*": "C to 2 Ir (×2); C to 1 Ir; H to 1 Ir"}, "along_the_path": {"before": {"eV_against_the_top_on_the_structures_mesh": -0.28, "parting_Ir1–C2_Å": 2.07, "bonded": "Ir to 4 Ir; C to 1 Ir (×3)"}, "top": {"eV_against_the_top_on_the_structures_mesh": 0.0, "parting_Ir1–C2_Å": 2.51, "bonded": "Ir to 4 Ir; C to 1 Ir (×3)"}, "after": {"eV_against_the_top_on_the_structures_mesh": -0.39, "parting_Ir1–C2_Å": 3.29, "bonded": "Ir to 4 Ir; C to 2 Ir; C to 1 Ir (×2)"}}, "at_the_top": {"bonds_to_the_slab_Å": {"Ir1–Ir(s)": [2.52, 2.53, 2.58, 2.65], "C2–Ir(s)": [2.04], "C4–Ir(s)": [2.25], "C6–Ir(s)": [2.11]}, "own_bonds_Å": {"C2–H3": 1.1, "C2–C4": 1.45, "C4–H5": 1.1, "C4–C6": 1.48, "C6–H7": 1.1, "C6–H8": 1.1}, "bader_charge_e": -0.29, "bader_charges_e": {"Ir1": -0.04, "C2": -0.25, "H3": 0.06, "C4": -0.08, "H5": 0.05, "C6": -0.11, "H7": 0.04, "H8": 0.04}, "work_function_eV": {"clean": 5.81, "with_it": 5.07}, "d_band_centre_of_the_bonded_atoms_when_clean_eV": -2.02, "largest_move_of_a_slab_atom_Å": 0.12, "wavenumbers_cm-1": "265i 77 102 138 146 175 345 444 502 530 692 753 869 912 1024 1050 1158 1193 1316 1383 2941 2964 2985 3013", "structure_Å": "Ir1 0.00 0.00 1.72; C2 1.20 -2.20 1.88; H3 2.10 -2.07 2.50; C4 0.52 -3.45 2.13; H5 1.04 -4.10 2.84; C6 -0.95 -3.66 2.08; H7 -1.54 -2.80 2.45; H8 -1.25 -4.58 2.60; Ir(s) -1.42 1.51 0.06; Ir(s) -1.45 -1.20 0.03; Ir(s) 1.33 1.47 0.07; Ir(s) 1.43 -1.26 0.08; Ir(s) 1.33 -3.99 0.10; Ir(s) -1.40 -3.96 0.04"}}, "run_times": ["a search for a fragment's poses with the learned potential PET-MAD (88 atoms): 505 s on 16 vCPUs (AMD EPYC).", "a search for a step's saddles with the learned potential PET-MAD (88 atoms): 1,416 s on 16 vCPUs (AMD EPYC).", "rev-vdW-DF2 search for a saddle and its ends in our DFT code, with the learned potential PET-MAD choosing the steps (88 atoms): 2,194 s on 16 vCPUs (Intel Xeon).", "rev-vdW-DF2 relaxation of a slab in our DFT code (80 atoms): 58 s on 16 vCPUs (Intel Xeon).", "rev-vdW-DF2 single point on a slab in our DFT code, with a search for lower electronic states, 3 runs (80 to 88 atoms): 29 to 641 s each on 16 vCPUs (AMD EPYC, Intel Xeon).", "r²SCAN+rVV10 single point on a slab in our DFT code, with a search for lower electronic states, 2 runs (80 to 88 atoms): 193 to 721 s each on 16 vCPUs (AMD EPYC, Intel Xeon).", "optB88-vdW single point on a slab in our DFT code, with a search for lower electronic states, 2 runs (80 to 88 atoms): 49 to 97 s each on 16 vCPUs (AMD EPYC, Intel Xeon).", "RPBE single point on a slab in our DFT code, with a search for lower electronic states, 2 runs (80 to 88 atoms): 56 s each on 16 vCPUs (AMD EPYC).", "searches for saddles and their ends with a learned potential, and not DFT (88 atoms): 11 s on one shared H100.", "rev-vdW-DF2 force constants of an adsorbate by finite differences in our DFT code, 2 runs (88 atoms): 561 to 660 s each on 16 vCPUs (Intel Xeon)."]}